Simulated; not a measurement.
{"formula": "La2MgNiBi", "space_group": "P4/mmm", "property": "optical response and colour of a metal", "method": {"name": "r²SCAN+rVV10", "program": "dft", "known_error": "In our tests on 21 metals, its reflectance near 633 nm missed the measured one by 4 percentage points in the median, but by 19 to 28 in copper, TiN and AuAl₂, and in an earlier test by 38 in VN."}, "notes": ["The spectrum is that of independent particles, without local fields or spin–orbit coupling. The free electrons' damping isn't calculated, but taken as 0.1 eV. The transitions between bands are smeared by 0.1 eV, and their lifetimes, which would smooth peaks and dips, are left out.", "A reflectance is a flat surface's at normal incidence, and the colour is that of its mirror reflection in daylight. They and ε are means over polarisations. The film is free-standing and has that mean ε, and the sunlight is AM1.5G. The sphere is far smaller than the wavelength, and a value for a range is a mean over photon energy.", "r²SCAN+rVV10 misplaces the f levels of La, so the transitions from or to them are unreliable.", "The lowest plasmon is taken as the first energy at which ε₁ rises through zero with an ε₂ under 2, or under 5 if that zero is sharp. The strongest peak of energy loss can lie far higher. Over 8 eV ε₁ often grazes zero, so the plasmon can be many eV wide, and another zero could have counted. Its energy hasn't been tested against measurement."], "structure": {"cell": {"a": 5.29, "c": 4.937}, "sites": [["La", "2e", 0, 0.5, 0.5], ["Mg", "1a", 0, 0, 0], ["Ni", "1b", 0, 0, 0.5], ["Bi", "1c", 0.5, 0.5, 0]], "relaxed_in": "r²SCAN+rVV10", "starting_structure": "a calculated one from the Alexandria database"}, "values": {"unscreened_plasma_energy_of_free_electrons_eV": 3.68, "least_unscreened_plasma_energy_over_polarisations_eV": 2.34, "polarisation_of_plasmon_and_onset": "across c", "lowest_plasmon_eV": 12.0, "interband_onset_eV": null, "reflectance_percent": {"450 nm": 51, "550 nm": 51, "633 nm": 49, "650 nm": 48}, "permittivity_at_633_nm": {"ε1": 7.1, "ε2": 20}, "interband_ε2": {"0.5 eV": 31, "0.75 eV": 17, "1 eV": 17, "1.25 eV": 13, "1.5 eV": 15, "2 eV": 20, "3 eV": 14, "5 eV": 6.9}, "colour_CIELAB": {"L*": 76, "a*": -1, "b*": 0, "C*": 1}, "sunlight_absorbed_by_an_opaque_piece_percent": 50, "daylight_through_a_10_nm_film_percent": 23, "width_of_hyperbolic_range_eV": 0.0, "absorption_of_a_small_sphere_in_water_um2_per_um3": {"400 to 700 nm": 13, "700 to 1350 nm": 6.1}, "mean_interband_ε2_from_800_to_2500_nm": 17}, "ground_state": {"method": "r²SCAN+rVV10", "program": "dft", "energy_above_hull_meV_per_atom": 81, "magnetic_order": "none"}, "notes_on_the_results": {"notes": ["The free electrons' plasma energy is 3.68 eV (4.2 across c and 2.3 along c). The plasmon is given for light polarised across c, where the crystal conducts best. That polarisation's ε₁ first rises through zero at 1.04 eV, but with an ε₂ of 23 that is too damped to count as a plasmon. The lowest zero that is sharp, or has little loss, is the plasmon at 12.00 eV.", "Up to 8 eV, the mean ε₂ of the transitions between bands has a local peak of 21 at 2.1 eV. For light polarised across c, the ε₂ of the transitions between bands is already over 1 at 0.3 eV, the lowest energy that is looked at, so no onset is given. A clear window, in which it stays under 1 just above the plasmon, is looked for only where the plasmon lies under 5 eV.", "At 633 nm, by axis, ε is 6.1 + 24i across c and 9.3 + 12i along c. Depending on the polarisation, it reflects 54% across c and 39% along c, a contrast of 14 points by the unrounded values.", "The absorption of a small sphere of it in water has no strong, clear peak between 0.5 and 5 eV, but rises to 77 μm² per μm³ by 5 eV. The sphere's plasmon needs ε₁ near −3.5 and a small ε₂.", "From 2.26 eV to 3.36 eV, ε₁ is negative for one polarisation and positive for another, and that is the widest of several such stretches. But to count as hyperbolic it has to be larger in size than ε₂ in both, and no such range is 0.05 eV wide. Within that stretch it comes nearest at 2.80 eV, where ε is −3.5 + 15i across c and 7.4 + 15i along c."]}, "run_times": {"this_property": ["r²SCAN+rVV10 single point with independent-particle optics (5 atoms, 384 k-points, 96-point k-mesh for the optics, 102 bands, k·p interpolation between the k-points): 61 s on 4 vCPUs (Intel Xeon)."]}}